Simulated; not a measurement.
{"formula": "K3MnCl7", "space_group": "P4/mbm", "property": "effective masses", "method": {"name": "r²SCAN+U+rVV10 without spin–orbit coupling or phonons, as the bare bands' conductivity masses, averaged over each edge's carriers at 300 K", "program": "The DFT code and BoltzTraP2 26.3.1"}, "notes": ["A carrier's mass is the harmonic mean over directions.", "The distance to the next band is the least at one k-point, among the states within 0.1 eV of the edge.", "The moments are held in their order, which a real crystal may have lost at 300 K. Another order, even of nearly the same energy, can halve or double a heavy mass.", "Values are capped at 50 mₑ. A heavier mass is only rough, and the interpolation's noise can make it far too light.", "These masses can depend strongly on the U, and with the same U two codes differed by a quarter in one of our tests. Real carriers in such a crystal may hop as small polarons, which are left out.", "The remaining notes are on the crystal's structure and ground state.", "In our tests on five chlorides and bromides, the gap in r²SCAN with a U was up to 1.5 eV too narrow.", "r²SCAN+U+rVV10 can choose the wrong magnetic order, or give one to a crystal that really has none."], "caution": "Some of these results are doubtful; see the notes after them.", "structure": {"cell": {"a": 9.383, "c": 6.621}, "sites": [["K", "2a", 0, 0, 0], ["K", "4h", 0.1744, 0.6744, 0.5], ["Mn", "2d", 0, 0.5, 0], ["Cl", "2b", 0, 0, 0.5], ["Cl", "4g", 0.1713, 0.6713, 0], ["Cl", "8k", 0.3804, 0.8804, 0.2473]], "relaxed_in": "r²SCAN+U+rVV10 (U = 1.7 eV on Mn)", "starting_structure": "a calculated one from the Alexandria database"}, "values": {"electron_mass_mₑ": "over 50", "electron_masses_by_direction_mₑ": {"in the ab plane": "over 50", "along c": "over 50"}, "electron_density_of_states_mass_mₑ": 18, "effective_density_of_conduction_states_at_300_K_per_cm3": 1.9e+21, "distance_to_the_next_conduction_band_of_its_spin_eV": 0.0, "hole_mass_mₑ": 6.8, "hole_masses_by_direction_mₑ": {"in the ab plane": 5.5, "along c": 13}, "hole_density_of_states_mass_mₑ": 16, "effective_density_of_valence_states_at_300_K_per_cm3": 1.6e+21, "distance_to_the_next_valence_band_of_its_spin_eV": 0.0}, "ground_state": {"method": "r²SCAN+U+rVV10", "program": "dft", "energy_above_hull_meV_per_atom": 57, "magnetic_order": "antiferromagnetic"}, "notes_on_the_results": {"notes": ["Electrons: 100 mₑ in the ab plane and 690 along c, with a harmonic mean of 140. Their density-of-states mass, with all bands and valleys, is 18.2 mₑ. Two bands of one spin meet at the edge, to within 5 meV.", "Two bands of one spin meet at the valence top, to within 5 meV.", "HSE06 puts a band edge in another valley, so the masses may differ from these.", "The gap of these bands, 1.19 eV, is well under HSE06's, 2.08, but HSE06 can overstate the gaps of such compounds, so either may be the nearer.", "The magnetic cell is twice as large as the crystal's primitive cell. That folds the bands, so the next band can be the same one, brought from another wavevector.", "The interpolation failed our checks on a uniform k-mesh of 64 points, so these masses are from one of 150, with any finer points near the band edges."], "on_the_method": {"known_error": "We have no test on magnets or on bands as narrow as its electrons' and holes', whose masses depend strongly on the functional and the U, and whose real carriers often hop as small polarons."}}, "run_times": {"this_property": ["r²SCAN+U+rVV10 single point with band energies, 17 runs (44 atoms, 36 k-points, spin-polarised): from 23 s (bands at 15 k-points) to 8.8 min (bands at 160 k-points) on 16 vCPUs, summing to 54 min.", "BoltzTraP2, band interpolation and Boltzmann transport, 2 runs (44 atoms, 44 bands): 7 s (296 irreducible k-points) and 24 s (904 irreducible k-points) on 4 vCPUs (AMD EPYC).", "Together these used 15 vCPU-hours."]}}